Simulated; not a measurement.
{"formula": "La2RhCuAu", "space_group": "P2_1/m", "property": "Mössbauer parameters", "of": {"nucleus": "197Au"}, "method": {"name": "r²SCAN", "program": "dft", "known_error": "Those of linear gold(I) were 11 to 38% too small, and those of square-planar gold(III) up to 1.9 mm/s off, most of all where the measured one is near zero."}, "notes": ["Spin–orbit coupling is left out, which can move the gradients at and beside Au. In our tests it moved some heavy elements' by next to nothing, and Bi's in Bi₂Se₃ by over half.", "The line was fitted to shifts from −1.47 to +2.45 mm/s, so one outside that range may be further off."], "structure": {"cell": {"a": 7.254, "b": 4.336, "c": 7.702, "beta": 106.78}, "sites": [["La", "2e", 0.1429, 0.25, 0.3534], ["La", "2e", 0.2813, 0.25, 0.9416], ["Rh", "2e", 0.8679, 0.25, 0.9014], ["Cu", "2e", 0.5477, 0.25, 0.6499], ["Au", "2e", 0.6679, 0.25, 0.3447]], "relaxed_in": "r²SCAN", "starting_structure": "a calculated one from the Alexandria database"}, "values": {"sites": {"Au": {"isomer_shift_mm_per_s": null, "quadrupole_splitting_mm_per_s": -1.94, "Vzz_1e21_V_per_m2": -17.0, "asymmetry": 0.7, "Vzz_axis": "at 55° to its shortest bond (to Cu)"}}}, "ground_state": {"method": "r²SCAN", "program": "dft", "energy_above_hull_meV_per_atom": 75, "magnetic_order": "none"}, "notes_on_the_results": {"notes": ["The parameters are for atoms at rest. Velocities are for the γ ray of 77.3 keV. The splitting has the sign of eQVzz, for the ground level's tabulated quadrupole moment Q of +547 mb (Stone, IAEA, INDC(NDS)-0833, 2021).", "At Au the isomer shift comes out as +6.40 mm/s.", "By Löwdin's projections in the DFT code, Au's d orbitals hold 9.64 electrons, and dxy + dx²−y² − (dxz + dyz)/2 − dz² is −0.01, with z along the axis of Vzz. These counts move charge from anions to cations, so they compare only between sites with like neighbours, and to about 0.03 electron. A positive imbalance makes Vzz more positive, but uneven p orbitals, which aren't counted, often outweigh it.", "The isomer shift is against a source in Pt, from the density at the nucleus by a straight line that is fitted to the measured shifts of 12 sites. It misses those by nearly a fifth of their range, so the shift isn't given as a value."]}, "run_times": {"this_property": ["r²SCAN single point with electric field gradients (10 atoms, 1,728 k-points): 3.9 min on 16 vCPUs (Intel Xeon).", "r²SCAN single point with electric field gradients on a coarser k-mesh as a check (10 atoms, 840 k-points): 3.1 min on 4 vCPUs (Intel Xeon).", "r²SCAN single point (10 atoms, 384 k-points): 22 s on 16 vCPUs (AMD EPYC).", "Together these used 80 vCPU-minutes."]}}